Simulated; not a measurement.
{"formula": "La2ScS3", "space_group": "P-3m1", "property": "Bader charges", "method": {"name": "r²SCAN, with Bader's analysis of the density", "program": "our DFT code", "known_error": "In our tests on over 100 crystals, our DFT code's and VASP's mean charges of an element differed by 0.01 e in the median, and by about 0.3 e at most, in perchlorates, where our DFT code's match a calculation with all the electrons."}, "notes": ["A Bader charge is not an oxidation state: in a salt it's usually smaller, and in an alloy it also counts how the atoms share the space.", "Our own script averages the atoms' charges, and gives any maximum of the density on a bond between two like atoms of a non-metal or metalloid to those atoms.", "Electrons between the atoms, as in an electride, count as an atom's unless the density has a maximum there."], "structure": {"cell": {"a": 3.967, "c": 10.006}, "sites": [["La", "2d", "1/3", "2/3", 0.3223], ["Sc", "1a", 0, 0, 0], ["S", "1b", 0, 0, 0.5], ["S", "2d", "1/3", "2/3", 0.8628]], "relaxed_in": "r²SCAN", "starting_structure": "a calculated one from the Open Quantum Materials Database"}, "values": {"mean_charges_e": {"La": 1.52, "Sc": 1.68, "S": -1.57}, "mean_basin_volumes_Å3": {"La": 22.4, "Sc": 11.4, "S": 26.7}}, "ground_state": {"method": "r²SCAN", "program": "our DFT code", "energy_above_hull_meV_per_atom": 46, "magnetic_order": "none"}, "run_times": {"this_property": ["Our DFT code, r²SCAN single point with Bader charges (6 atoms, 735 k-points): 12 s on 4 vCPUs (AMD EPYC)."]}}